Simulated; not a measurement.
{"formula": "La3P2Te", "space_group": "Immm", "property": "optical response and colour of a metal", "method": {"name": "r²SCAN+rVV10", "program": "dft", "known_error": "In our tests on 21 metals, its reflectance near 633 nm missed the measured one by 4 percentage points in the median, but by 19 to 28 in copper, TiN and AuAl₂, and in an earlier test by 38 in VN."}, "notes": ["The spectrum is that of independent particles, without local fields or spin–orbit coupling. The free electrons' damping isn't calculated, but taken as 0.1 eV. The transitions between bands are smeared by 0.1 eV, and their lifetimes, which would smooth peaks and dips, are left out.", "A reflectance is a flat surface's at normal incidence, and the colour is that of its mirror reflection in daylight. They and ε are means over polarisations. The film is free-standing and has that mean ε, and the sunlight is AM1.5G. The sphere is far smaller than the wavelength, and a value for a range is a mean over photon energy.", "r²SCAN+rVV10 misplaces the f levels of La, so the transitions from or to them are unreliable.", "The lowest plasmon is taken as the first energy at which ε₁ rises through zero with an ε₂ under 2, or under 5 if that zero is sharp. The strongest peak of energy loss can lie far higher."], "structure": {"cell": {"a": 4.329, "b": 6.216, "c": 13.183}, "sites": [["La", "2a", 0, 0, 0], ["La", "4i", 0, 0, 0.3164], ["P", "4j", 0.5, 0, 0.1634], ["Te", "2d", 0.5, 0, 0.5]], "relaxed_in": "r²SCAN+rVV10", "starting_structure": "a guess, made by putting other elements into a known structure and scaling its cell"}, "values": {"unscreened_plasma_energy_of_free_electrons_eV": 3.6, "least_unscreened_plasma_energy_over_polarisations_eV": 3.5, "polarisation_of_plasmon_and_onset": "none, as they are those of the mean ε", "lowest_plasmon_eV": 1.18, "interband_onset_eV": null, "width_of_clear_window_above_plasmon_eV": 0.58, "reflectance_percent": {"450 nm": 30, "550 nm": 31, "633 nm": 29, "650 nm": 28}, "permittivity_at_633_nm": {"ε1": 10, "ε2": 3.7}, "interband_ε2": {"0.5 eV": 1.5, "0.75 eV": 0.77, "1 eV": 0.4, "1.25 eV": 0.28, "1.5 eV": 0.18, "2 eV": 4.2, "3 eV": 7.2, "5 eV": 8.1}, "colour_CIELAB": {"L*": 62, "a*": -1, "b*": 0, "C*": 1}, "sunlight_absorbed_by_an_opaque_piece_percent": 65, "daylight_through_a_10_nm_film_percent": 52, "width_of_hyperbolic_range_eV": 0.0, "absorption_of_a_small_sphere_in_water_um2_per_um3": {"400 to 700 nm": 8.2, "700 to 1350 nm": 13}, "mean_interband_ε2_from_800_to_2500_nm": 0.54}, "ground_state": {"method": "r²SCAN+rVV10", "program": "dft", "energy_above_hull_meV_per_atom": 40, "magnetic_order": "none"}, "notes_on_the_results": {"notes": ["The free electrons' plasma energy is 3.60 eV (3.6 along a, 3.7 along b and 3.5 along c). With the transitions between bands, the lowest plasmon lies at 1.18 eV, where the mean ε₁ rises through zero and ε₂, with the free electrons' part, is 1.1. By axis, the lowest plasmons are: 1.19 eV along a, 1.18 eV along b and 1.16 eV along c.", "Up to 8 eV, the mean ε₂ of the transitions between bands has local peaks of 10 at 4.2 eV and 9.3 at 6.2 eV. It is already over 1 at 0.3 eV, the lowest energy that is looked at, so no onset is given. But it falls under 1 higher up. Counting only energies below 5 eV, it stays there longest from 0.66 eV, and that stretch ends at 1.75 eV. It stays under 1 from the plasmon up to 1.75 eV, which is a clear window of 0.58 eV.", "Between 0.5 and 5 eV, a small sphere of it in water absorbs with its most prominent peak at 1.03 eV, where its cross-section for each volume is 69 μm² per μm³ and ε is −3.3 + 1.3i for the polarisation that absorbs most. The sphere's plasmon needs ε₁ near −3.5 and a small ε₂.", "From 6.20 eV to 6.35 eV, ε₁ is negative for one polarisation and positive for another. But to count as hyperbolic it has to be larger in size than ε₂ in both, and no such range is 0.05 eV wide. Within that stretch it comes nearest at 6.28 eV, where ε is 0.71 + 9.9i along a, −0.59 + 7.9i along b and −0.23 + 9.2i along c.", "The remaining notes are on the crystal's structure and ground state.", "The crystal lies 40 meV per atom above another structure of this formula, one from OQMD in space group P-3m1."]}, "run_times": {"this_property": ["r²SCAN+rVV10 single point with independent-particle optics (6 atoms, 320 k-points, 160-point k-mesh for the optics, 117 bands, k·p interpolation between the k-points): 2.8 min on 4 vCPUs (Intel Xeon)."]}}